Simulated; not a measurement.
{"series": "infrared bands: dissociative adsorption, as the site's atoms change (reaction: SiH₄(g) → SiH₃* + H*; crystal: Si; face: (110); cover of the other sites: H; site: two bonded surface atoms)", "what_changes": "the site's atoms", "about": "These values are gathered from the members' own records, and the series may have further members that aren't given here. A pair of members is compared in the methods that have both. The methods disagree on it if two put it in opposite orders, each by more than any stated margin, and it's otherwise too close to tell if one is within that margin. Signs are counted likewise. A percentage is null where the mean size is within the margin. Agreement between methods doesn't show that they're right.", "quantities": [{"quantity": "the harmonic wavenumber of the mean M–H stretch of MH₃, after the step, in cm⁻¹", "methods_and_checks": ["Plane-wave PAW DFT on slabs in VASP 6.6.1, with each method's force constants at its own minimum, for the atoms around the named group alone. In the quantity's name, M stands for an added group's central atom, A for one of the face's own atoms other than C, N, O or a chalcogen, and Hal for a halogen. A mean is over r²SCAN+rVV10's modes of that motion, by our code's assignment, whatever their phase or intensity, so neither it nor a highest mode need be where a member's band peaks. The other methods' modes are matched to those. Anharmonicity, which these values lack, lowers a stretch of H by about 4%, or more if it's hydrogen-bonded. Against 31 measured bands of groups on semiconductors, r²SCAN+rVV10's wavenumbers (with anharmonicity for stretches of H, and otherwise harmonic) are a median 0.6% off, or 12 cm⁻¹, with 12 too high. 30 are within 6%, and the worst is 7% off. Of 23 differences of 20 cm⁻¹ or more between like bands, 23 have the right sign, and their median error is 30%. That passed our marks, which were a median of 2.5%, nine in ten within 6%, four signs in five, and differences to 50%."], "members": [{"member": "at two bonded surface atoms (bare Ge and bare Ge)", "note": "Here it's the mean Si–H stretch of SiH₃ on Ge.", "r²SCAN+rVV10": 2216.0, "rev-vdW-DF2": 2145.0, "PBEsol": 2142.0}, {"member": "at two bonded surface atoms (bare Si and bare Si)", "note": "Here it's the mean Si–H stretch of SiH₃ on Si.", "r²SCAN+rVV10": 2212.0, "rev-vdW-DF2": 2142.0, "PBEsol": 2138.0}], "agreement": {"margin": 10.0, "all methods": {"on_each_member's_sign": {"agree": 2, "disagree": 0}, "on_each_pair's_order": {"agree": 0, "disagree": 0, "too_close_to_tell": 1}}, "rev-vdW-DF2 against r²SCAN+rVV10": {"on_each_member's_sign": {"agree": 2, "disagree": 0}, "on_each_pair's_order": {"agree": 0, "disagree": 0, "too_close_to_tell": 1}, "mean_difference": -70.5, "mean_absolute_difference_as_percent_of_the_mean_size": 3.2, "mean_absolute_difference_in_changes_between_members_as_percent_of_their_mean_size": null}, "PBEsol against r²SCAN+rVV10": {"on_each_member's_sign": {"agree": 2, "disagree": 0}, "on_each_pair's_order": {"agree": 0, "disagree": 0, "too_close_to_tell": 1}, "mean_difference": -74.0, "mean_absolute_difference_as_percent_of_the_mean_size": 3.3, "mean_absolute_difference_in_changes_between_members_as_percent_of_their_mean_size": null}}}, {"quantity": "the harmonic wavenumber of the mean umbrella of MH₃, after the step, in cm⁻¹", "methods_and_checks": ["Plane-wave PAW DFT on slabs in VASP 6.6.1, with each method's force constants at its own minimum, for the atoms around the named group alone. In the quantity's name, M stands for an added group's central atom, A for one of the face's own atoms other than C, N, O or a chalcogen, and Hal for a halogen. A mean is over r²SCAN+rVV10's modes of that motion, by our code's assignment, whatever their phase or intensity, so neither it nor a highest mode need be where a member's band peaks. The other methods' modes are matched to those. Anharmonicity, which these values lack, lowers a stretch of H by about 4%, or more if it's hydrogen-bonded. Against 31 measured bands of groups on semiconductors, r²SCAN+rVV10's wavenumbers (with anharmonicity for stretches of H, and otherwise harmonic) are a median 0.6% off, or 12 cm⁻¹, with 12 too high. 30 are within 6%, and the worst is 7% off. Of 23 differences of 20 cm⁻¹ or more between like bands, 23 have the right sign, and their median error is 30%. That passed our marks, which were a median of 2.5%, nine in ten within 6%, four signs in five, and differences to 50%."], "members": [{"member": "at two bonded surface atoms (bare Ge and bare Ge)", "note": "Here it's the mean umbrella of SiH₃ on Ge.", "r²SCAN+rVV10": 862.0, "rev-vdW-DF2": 831.0, "PBEsol": 803.0}, {"member": "at two bonded surface atoms (bare Si and bare Si)", "note": "Here it's the mean umbrella of SiH₃ on Si.", "r²SCAN+rVV10": 865.0, "rev-vdW-DF2": 837.0, "PBEsol": 806.0}], "agreement": {"margin": 10.0, "all methods": {"on_each_member's_sign": {"agree": 2, "disagree": 0}, "on_each_pair's_order": {"agree": 0, "disagree": 0, "too_close_to_tell": 1}}, "rev-vdW-DF2 against r²SCAN+rVV10": {"on_each_member's_sign": {"agree": 2, "disagree": 0}, "on_each_pair's_order": {"agree": 0, "disagree": 0, "too_close_to_tell": 1}, "mean_difference": -29.5, "mean_absolute_difference_as_percent_of_the_mean_size": 3.4, "mean_absolute_difference_in_changes_between_members_as_percent_of_their_mean_size": null}, "PBEsol against r²SCAN+rVV10": {"on_each_member's_sign": {"agree": 2, "disagree": 0}, "on_each_pair's_order": {"agree": 0, "disagree": 0, "too_close_to_tell": 1}, "mean_difference": -59.0, "mean_absolute_difference_as_percent_of_the_mean_size": 6.8, "mean_absolute_difference_in_changes_between_members_as_percent_of_their_mean_size": null}}}, {"quantity": "the harmonic wavenumber of the highest heavy-atom stretch of MH₃, after the step, in cm⁻¹", "methods_and_checks": ["Plane-wave PAW DFT on slabs in VASP 6.6.1, with each method's force constants at its own minimum, for the atoms around the named group alone. In the quantity's name, M stands for an added group's central atom, A for one of the face's own atoms other than C, N, O or a chalcogen, and Hal for a halogen. A mean is over r²SCAN+rVV10's modes of that motion, by our code's assignment, whatever their phase or intensity, so neither it nor a highest mode need be where a member's band peaks. The other methods' modes are matched to those. Anharmonicity, which these values lack, lowers a stretch of H by about 4%, or more if it's hydrogen-bonded. Against 31 measured bands of groups on semiconductors, r²SCAN+rVV10's wavenumbers (with anharmonicity for stretches of H, and otherwise harmonic) are a median 0.6% off, or 12 cm⁻¹, with 12 too high. 30 are within 6%, and the worst is 7% off. Of 23 differences of 20 cm⁻¹ or more between like bands, 23 have the right sign, and their median error is 30%. That passed our marks, which were a median of 2.5%, nine in ten within 6%, four signs in five, and differences to 50%."], "members": [{"member": "at two bonded surface atoms (bare Ge and bare Ge)", "note": "Here it's the highest heavy-atom stretch of SiH₃ on Ge.", "r²SCAN+rVV10": 341.0, "rev-vdW-DF2": 327.0, "PBEsol": 333.0}, {"member": "at two bonded surface atoms (bare Si and bare Si)", "note": "Here it's the highest heavy-atom stretch of SiH₃ on Si.", "r²SCAN+rVV10": 452.0, "rev-vdW-DF2": 438.0, "PBEsol": 443.0}], "agreement": {"margin": 10.0, "all methods": {"on_each_member's_sign": {"agree": 2, "disagree": 0}, "on_each_pair's_order": {"agree": 1, "disagree": 0}}, "rev-vdW-DF2 against r²SCAN+rVV10": {"on_each_member's_sign": {"agree": 2, "disagree": 0}, "on_each_pair's_order": {"agree": 1, "disagree": 0}, "mean_difference": -14.0, "mean_absolute_difference_as_percent_of_the_mean_size": 3.5, "mean_absolute_difference_in_changes_between_members_as_percent_of_their_mean_size": 0.0}, "PBEsol against r²SCAN+rVV10": {"on_each_member's_sign": {"agree": 2, "disagree": 0}, "on_each_pair's_order": {"agree": 1, "disagree": 0}, "mean_difference": -8.5, "mean_absolute_difference_as_percent_of_the_mean_size": 2.1, "mean_absolute_difference_in_changes_between_members_as_percent_of_their_mean_size": 0.9}}}]}